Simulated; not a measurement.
{"material": "amorphous Nd₀.₉Al₀.₁O₁.₅ on GaN", "family": "amorphous insulators on GaN and silicon carbide", "design": {"channel": "GaN", "host": "Nd", "guest": "Al", "share": 0.1, "nitrogen": 0}, "what": "one periodic stack of amorphous Nd₀.₉Al₀.₁O₁.₅ and GaN(0001), with two interfaces", "formula": "Al4Ga120Nd36H18N120O69", "method": "Quenched from the melt with the learned potential PET-MAD, and partly relaxed in r²SCAN (our DFT code) with the channel's inner planes held. The barriers use this stack's line-up, HSE06 edges for the channel, and dielectric-dependent PBE0 edges for the vibrating glass. The channel is two mirrored halves, whose backs are capped with hydrogen and face each other across a gap.", "check_against_measurements": {"summary": "Barriers for holes were compared with 18 photoemission values from three groups, mostly of simple oxides on GaN. A change of insulator within one group's values was 0.63 eV off, against 1.03 eV for predicting no change, but among the metal oxides alone it was hardly better than predicting no change. Barriers for electrons failed the same check (1.6 eV off, no better than no change), and oxynitrides, the interface's own dipole and the other properties are unchecked.", "properties": {"barrier for holes": {"bar": "missed, with an error in a change of 0.63 eV, where 0.5 was allowed and predicting no change gives 1.03", "least_change_taken_as_resolved": "0.65 eV"}}, "failed": {"barrier for electrons": "an error in a change of 1.63 eV, against a bar of 0.50 and 1.60 for predicting no change"}}, "known_limit": "Against 12 measured cases on GaN and SiC, ten of this method's conduction edges were within about 0.8 eV, as often high as low. MgO's was about 3 eV too low, and that of an oxide of Al and Ti 1.5 eV too high. So a change in the barrier for electrons between insulators was no better than predicting none. Where our DFT code holds a lanthanide's 4f shell in the core, it uses pslibrary's PAW files with an added f projector. That projector was set by agreement with VASP, so a repeat in VASP isn't wholly independent.", "caveats": ["The learned potential treated Nd as La. DFT has Nd with its 4f shell in the core, so the edges leave out any 4f levels.", "By our own rule, a cell is partly crystallised if its cations' strongest Bragg peak is over half a perfect crystal's. Glassy ones have 0.15 to 0.4 of it, and some lie between.", "The hybrid's gaps of these glasses can miss those of real films by about 2 eV either way. Silica's is 9.9 eV against a measured 8.9 (Afanas'ev and Stesmans, 2000), and MgO's barriers on GaN are 2.3 eV for holes and 0.1 for electrons, against a measured 1.2 and 2.8 (Supardan and colleagues, 2019)."], "quench_ps": 13.8, "partly_crystallised": false, "strongest_bragg_peak_of_the_cations": 0.277, "barriers_ev": {"electrons": 1.517, "holes": 0.567}, "r2scan_gap_at_one_k_point_ev": 2.266, "largest_force_left_ev_angstrom": 0.385, "structure_from_learned_potential": {"lattice_angstrom": [[9.567, 5.524, 0.0], [-9.567, 5.524, 0.0], [0.0, 0.0, 47.72]], "sites_fractional": [["Ga", 0.9985, 0.4969, 0.5766], ["Ga", 0.1693, 0.8384, 0.5915], ["Ga", 0.9982, 0.9972, 0.5816], ["Ga", 0.1709, 0.333, 0.5873], ["Ga", 0.3313, 0.6593, 0.5863], ["Ga", 0.3323, 0.1655, 0.5883], ["Ga", 0.5064, 0.5015, 0.5911], ["Ga", 0.6713, 0.8385, 0.5883], ["Ga", 0.4994, 0.0002, 0.5894], ["Ga", 0.6669, 0.3286, 0.591], ["Ga", 0.8361, 0.6651, 0.5898], ["Ga", 0.8414, 0.1709, 0.5879], ["N", 0.1663, 0.6688, 0.5746], ["N", 0.3334, 0.9988, 0.5754], ["N", 0.1692, 0.1675, 0.5727], ["N", 0.339, 0.4969, 0.5744], ["N", 0.4987, 0.8316, 0.5757], ["N", 0.503, 0.3326, 0.5764], ["N", 0.671, 0.669, 0.5759], ["N", 0.8313, 0.0026, 0.5728], ["N", 0.6685, 0.1654, 0.5755], ["N", 0.8295, 0.496, 0.5747], ["N", 0.0021, 0.8276, 0.5743], ["N", 0.007, 0.3342, 0.5725], ["Ga", 0.1699, 0.6708, 0.5326], ["Ga", 0.3334, 1.0, 0.5342], ["Ga", 0.1684, 0.1677, 0.5326], ["Ga", 0.3348, 0.4991, 0.5336], ["Ga", 0.5008, 0.8342, 0.5341], ["Ga", 0.5002, 0.3335, 0.5347], ["Ga", 0.6666, 0.6668, 0.5345], ["Ga", 0.8316, 1.0, 0.5325], ["Ga", 0.6664, 0.1666, 0.5344], ["Ga", 0.8287, 0.4994, 0.5327], ["Ga", 0.0006, 0.8309, 0.5335], ["Ga", 0.0008, 0.33, 0.5317], ["N", 0.0, 0.5, 0.5201], ["N", 0.1667, 0.8333, 0.5201], ["N", 0.0, 0.0, 0.5201], ["N", 0.1667, 0.3333, 0.5201], ["N", 0.3333, 0.6667, 0.5201], ["N", 0.3333, 0.1667, 0.5201], ["N", 0.5, 0.5, 0.5201], ["N", 0.6667, 0.8333, 0.5201], ["N", 0.5, 0.0, 0.5201], ["N", 0.6667, 0.3333, 0.5201], ["N", 0.8333, 0.6667, 0.5201], ["N", 0.8333, 0.1667, 0.5201], ["Ga", 0.0, 0.5, 0.4791], ["Ga", 0.1667, 0.8333, 0.4791], ["Ga", 0.0, 0.0, 0.4791], ["Ga", 0.1667, 0.3333, 0.4791], ["Ga", 0.3333, 0.6667, 0.4791], ["Ga", 0.3333, 0.1667, 0.4791], ["Ga", 0.5, 0.5, 0.4791], ["Ga", 0.6667, 0.8333, 0.4791], ["Ga", 0.5, 0.0, 0.4791], ["Ga", 0.6667, 0.3333, 0.4791], ["Ga", 0.8333, 0.6667, 0.4791], ["Ga", 0.8333, 0.1667, 0.4791], ["N", 0.1667, 0.6667, 0.4657], ["N", 0.3333, 1.0, 0.4657], ["N", 0.1667, 0.1667, 0.4657], ["N", 0.3333, 0.5, 0.4657], ["N", 0.5, 0.8333, 0.4657], ["N", 0.5, 0.3333, 0.4657], ["N", 0.6667, 0.6667, 0.4657], ["N", 0.8333, 1.0, 0.4657], ["N", 0.6667, 0.1667, 0.4657], ["N", 0.8333, 0.5, 0.4657], ["N", 0.0, 0.8333, 0.4657], ["N", 1.0, 0.3333, 0.4657], ["Ga", 0.1667, 0.6667, 0.4247], ["Ga", 0.3333, 1.0, 0.4247], ["Ga", 0.1667, 0.1667, 0.4247], ["Ga", 0.3333, 0.5, 0.4247], ["Ga", 0.5, 0.8333, 0.4247], ["Ga", 0.5, 0.3333, 0.4247], ["Ga", 0.6667, 0.6667, 0.4247], ["Ga", 0.8333, 1.0, 0.4247], ["Ga", 0.6667, 0.1667, 0.4247], ["Ga", 0.8333, 0.5, 0.4247], ["Ga", 0.0, 0.8333, 0.4247], ["Ga", 1.0, 0.3333, 0.4247], ["N", 0.0, 0.5, 0.4113], ["N", 0.1667, 0.8333, 0.4113], ["N", 0.0, 0.0, 0.4113], ["N", 0.1667, 0.3333, 0.4113], ["N", 0.3333, 0.6667, 0.4113], ["N", 0.3333, 0.1667, 0.4113], ["N", 0.5, 0.5, 0.4113], ["N", 0.6667, 0.8333, 0.4113], ["N", 0.5, 0.0, 0.4113], ["N", 0.6667, 0.3333, 0.4113], ["N", 0.8333, 0.6667, 0.4113], ["N", 0.8333, 0.1667, 0.4113], ["Ga", 0.0, 0.5, 0.3703], ["Ga", 0.1667, 0.8333, 0.3703], ["Ga", 0.0, 0.0, 0.3703], ["Ga", 0.1667, 0.3333, 0.3703], ["Ga", 0.3333, 0.6667, 0.3703], ["Ga", 0.3333, 0.1667, 0.3703], ["Ga", 0.5, 0.5, 0.3703], ["Ga", 0.6667, 0.8333, 0.3703], ["Ga", 0.5, 0.0, 0.3703], ["Ga", 0.6667, 0.3333, 0.3703], ["Ga", 0.8333, 0.6667, 0.3703], ["Ga", 0.8333, 0.1667, 0.3703], ["N", 0.1667, 0.6667, 0.3568], ["N", 0.3333, 1.0, 0.3568], ["N", 0.1667, 0.1667, 0.3568], ["N", 0.3333, 0.5, 0.3568], ["N", 0.5, 0.8333, 0.3568], ["N", 0.5, 0.3333, 0.3568], ["N", 0.6667, 0.6667, 0.3568], ["N", 0.8333, 1.0, 0.3568], ["N", 0.6667, 0.1667, 0.3568], ["N", 0.8333, 0.5, 0.3568], ["N", 0.0, 0.8333, 0.3568], ["N", 1.0, 0.3333, 0.3568], ["H", 0.3333, 1.0, 0.3355], ["H", 0.1667, 0.1667, 0.3355], ["H", 0.3333, 0.5, 0.3355], ["H", 0.5, 0.8333, 0.3355], ["H", 0.6667, 0.6667, 0.3355], ["H", 0.6667, 0.1667, 0.3355], ["H", 0.8333, 0.5, 0.3355], ["H", 0.0, 0.8333, 0.3355], ["H", 1.0, 0.3333, 0.3355], ["Ga", 0.9974, 0.4966, 0.9974], ["Ga", 0.1686, 0.8325, 0.0083], ["Ga", 0.9986, 0.0045, 0.0097], ["Ga", 0.1552, 0.3241, 0.0011], ["Ga", 0.3323, 0.6596, 0.9968], ["Ga", 0.3227, 0.1585, 0.0018], ["Ga", 0.4901, 0.4883, 0.9998], ["Ga", 0.6652, 0.8224, 0.9979], ["Ga", 0.5003, 0.9953, 0.9998], ["Ga", 0.6618, 0.3303, 0.9973], ["Ga", 0.8392, 0.6678, 0.9974], ["Ga", 0.8308, 0.1685, 0.9968], ["N", 0.1653, 0.663, 0.0124], ["N", 0.3356, 0.9975, 0.0149], ["N", 0.1657, 0.1662, 0.017], ["N", 0.3262, 0.4938, 0.0132], ["N", 0.4992, 0.8262, 0.0119], ["N", 0.494, 0.3241, 0.0131], ["N", 0.6658, 0.6577, 0.0121], ["N", 0.827, 0.9975, 0.0124], ["N", 0.6634, 0.1652, 0.0126], ["N", 0.8315, 0.4985, 0.0115], ["N", 0.001, 0.8352, 0.0142], ["N", 0.9919, 0.3318, 0.0134], ["Ga", 0.1667, 0.6627, 0.0546], ["Ga", 0.3363, 0.0019, 0.0558], ["Ga", 0.169, 0.1693, 0.0569], ["Ga", 0.3329, 0.4996, 0.054], ["Ga", 0.4995, 0.8318, 0.0534], ["Ga", 0.5008, 0.333, 0.0541], ["Ga", 0.6664, 0.6652, 0.0535], ["Ga", 0.8288, 0.0002, 0.0548], ["Ga", 0.6667, 0.1676, 0.0535], ["Ga", 0.8329, 0.499, 0.0531], ["Ga", 0.9981, 0.8312, 0.0564], ["Ga", 0.9982, 0.3329, 0.054], ["N", 0.0, 0.5, 0.0678], ["N", 0.1667, 0.8333, 0.0678], ["N", 0.0, 0.0, 0.0678], ["N", 0.1667, 0.3333, 0.0678], ["N", 0.3333, 0.6667, 0.0678], ["N", 0.3333, 0.1667, 0.0678], ["N", 0.5, 0.5, 0.0678], ["N", 0.6667, 0.8333, 0.0678], ["N", 0.5, 0.0, 0.0678], ["N", 0.6667, 0.3333, 0.0678], ["N", 0.8333, 0.6667, 0.0678], ["N", 0.8333, 0.1667, 0.0678], ["Ga", 0.0, 0.5, 0.1088], ["Ga", 0.1667, 0.8333, 0.1088], ["Ga", 0.0, 0.0, 0.1088], ["Ga", 0.1667, 0.3333, 0.1088], ["Ga", 0.3333, 0.6667, 0.1088], ["Ga", 0.3333, 0.1667, 0.1088], ["Ga", 0.5, 0.5, 0.1088], ["Ga", 0.6667, 0.8333, 0.1088], ["Ga", 0.5, 0.0, 0.1088], ["Ga", 0.6667, 0.3333, 0.1088], ["Ga", 0.8333, 0.6667, 0.1088], ["Ga", 0.8333, 0.1667, 0.1088], ["N", 0.1667, 0.6667, 0.1223], ["N", 0.3333, 1.0, 0.1223], ["N", 0.1667, 0.1667, 0.1223], ["N", 0.3333, 0.5, 0.1223], ["N", 0.5, 0.8333, 0.1223], ["N", 0.5, 0.3333, 0.1223], ["N", 0.6667, 0.6667, 0.1223], ["N", 0.8333, 1.0, 0.1223], ["N", 0.6667, 0.1667, 0.1223], ["N", 0.8333, 0.5, 0.1223], ["N", 0.0, 0.8333, 0.1223], ["N", 1.0, 0.3333, 0.1223], ["Ga", 0.1667, 0.6667, 0.1633], ["Ga", 0.3333, 1.0, 0.1633], ["Ga", 0.1667, 0.1667, 0.1633], ["Ga", 0.3333, 0.5, 0.1633], ["Ga", 0.5, 0.8333, 0.1633], ["Ga", 0.5, 0.3333, 0.1633], ["Ga", 0.6667, 0.6667, 0.1633], ["Ga", 0.8333, 1.0, 0.1633], ["Ga", 0.6667, 0.1667, 0.1633], ["Ga", 0.8333, 0.5, 0.1633], ["Ga", 0.0, 0.8333, 0.1633], ["Ga", 1.0, 0.3333, 0.1633], ["N", 0.0, 0.5, 0.1767], ["N", 0.1667, 0.8333, 0.1767], ["N", 0.0, 0.0, 0.1767], ["N", 0.1667, 0.3333, 0.1767], ["N", 0.3333, 0.6667, 0.1767], ["N", 0.3333, 0.1667, 0.1767], ["N", 0.5, 0.5, 0.1767], ["N", 0.6667, 0.8333, 0.1767], ["N", 0.5, 0.0, 0.1767], ["N", 0.6667, 0.3333, 0.1767], ["N", 0.8333, 0.6667, 0.1767], ["N", 0.8333, 0.1667, 0.1767], ["Ga", 0.0, 0.5, 0.2177], ["Ga", 0.1667, 0.8333, 0.2177], ["Ga", 0.0, 0.0, 0.2177], ["Ga", 0.1667, 0.3333, 0.2177], ["Ga", 0.3333, 0.6667, 0.2177], ["Ga", 0.3333, 0.1667, 0.2177], ["Ga", 0.5, 0.5, 0.2177], ["Ga", 0.6667, 0.8333, 0.2177], ["Ga", 0.5, 0.0, 0.2177], ["Ga", 0.6667, 0.3333, 0.2177], ["Ga", 0.8333, 0.6667, 0.2177], ["Ga", 0.8333, 0.1667, 0.2177], ["N", 0.1667, 0.6667, 0.2311], ["N", 0.3333, 1.0, 0.2311], ["N", 0.1667, 0.1667, 0.2311], ["N", 0.3333, 0.5, 0.2311], ["N", 0.5, 0.8333, 0.2311], ["N", 0.5, 0.3333, 0.2311], ["N", 0.6667, 0.6667, 0.2311], ["N", 0.8333, 1.0, 0.2311], ["N", 0.6667, 0.1667, 0.2311], ["N", 0.8333, 0.5, 0.2311], ["N", 0.0, 0.8333, 0.2311], ["N", 1.0, 0.3333, 0.2311], ["H", 0.3333, 1.0, 0.2525], ["H", 0.1667, 0.1667, 0.2525], ["H", 0.3333, 0.5, 0.2525], ["H", 0.5, 0.8333, 0.2525], ["H", 0.6667, 0.6667, 0.2525], ["H", 0.6667, 0.1667, 0.2525], ["H", 0.8333, 0.5, 0.2525], ["H", 0.0, 0.8333, 0.2525], ["H", 1.0, 0.3333, 0.2525], ["Nd", 0.6859, 0.4729, 0.6652], ["O", 0.7194, 0.5814, 0.7781], ["O", 0.4808, 0.9847, 0.9611], ["O", 0.8853, 0.7102, 0.9601], ["O", 0.2047, 0.9121, 0.9189], ["O", 0.4663, 0.4595, 0.9617], ["O", 0.2046, 0.5463, 0.677], ["Nd", 0.0161, 0.7141, 0.7207], ["Nd", 0.6319, 0.0481, 0.7256], ["Nd", 0.6775, 0.6778, 0.7305], ["Nd", 0.391, 0.3107, 0.731], ["O", 0.1383, 0.5496, 0.7346], ["Nd", 0.3606, 0.6741, 0.7166], ["O", 0.6825, 0.4563, 0.8966], ["O", 0.5113, 0.6521, 0.6839], ["O", 0.2094, 0.1156, 0.859], ["O", 0.8471, 0.6538, 0.6284], ["Nd", 0.3137, 0.0351, 0.6676], ["O", 0.8407, 0.0988, 0.7017], ["Nd", 0.8338, 0.3578, 0.9284], ["Nd", 0.1765, 0.1682, 0.8151], ["O", 0.2425, 0.7056, 0.8507], ["O", 0.6816, 0.3268, 0.6298], ["O", 0.6371, 0.4582, 0.7175], ["Nd", 0.4843, 0.1408, 0.7971], ["O", 0.0755, 0.4889, 0.8042], ["O", 0.1063, 0.2569, 0.966], ["Al", 0.6857, 0.3369, 0.7265], ["O", 0.8791, 0.22, 0.6246], ["O", 0.7971, 0.1603, 0.9591], ["O", 0.6899, 0.9482, 0.849], ["O", 0.4774, 0.8945, 0.8961], ["O", 0.014, 0.171, 0.7772], ["O", 0.7255, 0.2455, 0.8175], ["O", 0.2892, 0.1439, 0.6263], ["O", 0.2972, 0.6236, 0.624], ["O", 0.3303, 0.32, 0.7803], ["Nd", 0.6261, 0.1087, 0.8644], ["Nd", 0.5142, 0.5238, 0.804], ["Nd", 0.9413, 0.817, 0.7903], ["O", 0.5011, 0.3284, 0.8259], ["O", 0.8902, 0.8465, 0.9], ["Nd", 0.1818, 0.4206, 0.7688], ["O", 0.2247, 0.5386, 0.8992], ["Al", 0.7294, 0.8306, 0.8334], ["O", 0.2592, 0.0966, 0.9659], ["O", 0.1662, 0.307, 0.6259], ["O", 0.4263, 0.5298, 0.741], ["O", 0.3128, 0.6362, 0.9588], ["Nd", 0.8514, 0.6438, 0.8718], ["Nd", 0.0765, 0.5888, 0.6422], ["O", 0.1736, 0.8203, 0.6306], ["Nd", 0.6615, 0.5915, 0.936], ["Nd", 0.9647, 0.0718, 0.8774], ["O", 0.4702, 0.9234, 0.6898], ["Nd", 0.3384, 0.4318, 0.6606], ["O", 0.946, 0.6513, 0.827], ["O", 0.4105, 0.2807, 0.6816], ["O", 0.0921, 0.0742, 0.6694], ["O", 0.7931, 0.156, 0.8992], ["Nd", 0.9894, 0.373, 0.7051], ["O", 0.5937, 0.0085, 0.7782], ["O", 0.9808, 0.5518, 0.8947], ["Al", 0.5507, 0.8318, 0.7774], ["O", 0.9144, 0.8481, 0.7429], ["Nd", 0.4308, 0.1304, 0.9369], ["O", 0.6491, 0.3342, 0.9581], ["Nd", 0.6459, 0.9621, 0.9338], ["O", 0.6802, 0.8092, 0.9595], ["O", 0.6823, 0.8641, 0.6273], ["O", 0.6473, 0.661, 0.8466], ["Nd", 0.1758, 0.6807, 0.9283], ["O", 0.1718, 0.9291, 0.7062], ["Nd", 0.216, 0.7487, 0.8045], ["O", 0.8248, 0.7113, 0.6911], ["O", 0.5382, 0.2043, 0.7447], ["O", 0.3819, 0.6951, 0.7845], ["O", 0.0072, 0.5042, 0.9586], ["O", 0.456, 0.1504, 0.888], ["Nd", 0.7059, 0.1487, 0.6525], ["O", 0.6798, 0.8183, 0.7971], ["Nd", 0.4739, 0.7894, 0.6498], ["Nd", 0.2653, 0.9454, 0.8695], ["O", 0.3301, 0.4652, 0.8433], ["O", 0.4768, 0.5388, 0.9031], ["O", 0.4284, 0.9946, 0.834], ["O", 0.201, 0.9777, 0.7988], ["O", 0.9136, 0.9298, 0.8313], ["Nd", 0.8569, 0.4726, 0.7918], ["O", 0.1296, 0.1648, 0.912], ["O", 0.9908, 0.9985, 0.6193], ["O", 0.1604, 0.2964, 0.7212], ["O", 0.5829, 0.8274, 0.7407], ["O", 0.0025, 0.2253, 0.8405], ["Nd", 0.0448, 0.9641, 0.9397], ["O", 0.0339, 0.6926, 0.7695], ["O", 0.4972, 0.0011, 0.6286], ["O", 0.519, 0.5082, 0.6297], ["Al", 0.13, 0.1379, 0.6351], ["Nd", 0.2607, 0.4049, 0.935], ["Nd", 0.8565, 0.8424, 0.6524], ["O", 0.7011, 0.2672, 0.6937], ["Nd", 0.4427, 0.352, 0.8714], ["O", 0.8376, 0.3684, 0.7441], ["Nd", 0.0215, 0.0581, 0.7168], ["Nd", 0.4391, 0.6858, 0.8727], ["O", 0.9415, 0.5343, 0.6808], ["Nd", 0.8277, 0.114, 0.8052], ["Nd", 0.094, 0.4662, 0.8562]]}, "structure_after_r2scan": {"lattice_angstrom": [[9.567, 5.524, 0.0], [-9.567, 5.524, 0.0], [0.0, 0.0, 47.72]], "sites_fractional": [["Ga", 0.9983, 0.4964, 0.5787], ["Ga", 0.1675, 0.8403, 0.5925], ["Ga", 0.9975, 0.9996, 0.5821], ["Ga", 0.1713, 0.3349, 0.5882], ["Ga", 0.3317, 0.6625, 0.5889], ["Ga", 0.3329, 0.1656, 0.5884], ["Ga", 0.5023, 0.5003, 0.5933], ["Ga", 0.6715, 0.8357, 0.5899], ["Ga", 0.5004, 0.9984, 0.5905], ["Ga", 0.6639, 0.3275, 0.5914], ["Ga", 0.8335, 0.6612, 0.59], ["Ga", 0.839, 0.1696, 0.5892], ["N", 0.1655, 0.6696, 0.5758], ["N", 0.3338, 0.9979, 0.5759], ["N", 0.1697, 0.1694, 0.5729], ["N", 0.3381, 0.5001, 0.5756], ["N", 0.5002, 0.8309, 0.5762], ["N", 0.5016, 0.3342, 0.5767], ["N", 0.6683, 0.6656, 0.5766], ["N", 0.8285, 0.0012, 0.5733], ["N", 0.6673, 0.1653, 0.5758], ["N", 0.8286, 0.4939, 0.5749], ["N", 0.9998, 0.8284, 0.5749], ["N", 0.006, 0.3336, 0.5734], ["Ga", 0.1696, 0.6705, 0.5335], ["Ga", 0.3337, 0.9998, 0.5346], ["Ga", 0.1685, 0.1682, 0.5329], ["Ga", 0.3351, 0.4999, 0.5346], ["Ga", 0.501, 0.834, 0.5348], ["Ga", 0.5002, 0.3342, 0.5351], ["Ga", 0.6659, 0.6663, 0.5351], ["Ga", 0.8307, 0.9997, 0.5331], ["Ga", 0.6661, 0.1664, 0.5348], ["Ga", 0.8293, 0.499, 0.5331], ["Ga", 0.0003, 0.8311, 0.5339], ["Ga", 0.0007, 0.3303, 0.5324], ["N", 0.0, 0.5, 0.5201], ["N", 0.1667, 0.8333, 0.5201], ["N", 0.0, 0.0, 0.5201], ["N", 0.1667, 0.3333, 0.5201], ["N", 0.3333, 0.6667, 0.5201], ["N", 0.3333, 0.1667, 0.5201], ["N", 0.5, 0.5, 0.5201], ["N", 0.6667, 0.8333, 0.5201], ["N", 0.5, 0.0, 0.5201], ["N", 0.6667, 0.3333, 0.5201], ["N", 0.8333, 0.6667, 0.5201], ["N", 0.8333, 0.1667, 0.5201], ["Ga", 0.0, 0.5, 0.4791], ["Ga", 0.1667, 0.8333, 0.4791], ["Ga", 0.0, 0.0, 0.4791], ["Ga", 0.1667, 0.3333, 0.4791], ["Ga", 0.3333, 0.6667, 0.4791], ["Ga", 0.3333, 0.1667, 0.4791], ["Ga", 0.5, 0.5, 0.4791], ["Ga", 0.6667, 0.8333, 0.4791], ["Ga", 0.5, 0.0, 0.4791], ["Ga", 0.6667, 0.3333, 0.4791], ["Ga", 0.8333, 0.6667, 0.4791], ["Ga", 0.8333, 0.1667, 0.4791], ["N", 0.1667, 0.6667, 0.4657], ["N", 0.3333, 1.0, 0.4657], ["N", 0.1667, 0.1667, 0.4657], ["N", 0.3333, 0.5, 0.4657], ["N", 0.5, 0.8333, 0.4657], ["N", 0.5, 0.3333, 0.4657], ["N", 0.6667, 0.6667, 0.4657], ["N", 0.8333, 1.0, 0.4657], ["N", 0.6667, 0.1667, 0.4657], ["N", 0.8333, 0.5, 0.4657], ["N", 0.0, 0.8333, 0.4657], ["N", 1.0, 0.3333, 0.4657], ["Ga", 0.1667, 0.6667, 0.4247], ["Ga", 0.3333, 1.0, 0.4247], ["Ga", 0.1667, 0.1667, 0.4247], ["Ga", 0.3333, 0.5, 0.4247], ["Ga", 0.5, 0.8333, 0.4247], ["Ga", 0.5, 0.3333, 0.4247], ["Ga", 0.6667, 0.6667, 0.4247], ["Ga", 0.8333, 1.0, 0.4247], ["Ga", 0.6667, 0.1667, 0.4247], ["Ga", 0.8333, 0.5, 0.4247], ["Ga", 0.0, 0.8333, 0.4247], ["Ga", 1.0, 0.3333, 0.4247], ["N", 0.0, 0.5, 0.4113], ["N", 0.1667, 0.8333, 0.4113], ["N", 0.0, 0.0, 0.4113], ["N", 0.1667, 0.3333, 0.4113], ["N", 0.3333, 0.6667, 0.4113], ["N", 0.3333, 0.1667, 0.4113], ["N", 0.5, 0.5, 0.4113], ["N", 0.6667, 0.8333, 0.4113], ["N", 0.5, 0.0, 0.4113], ["N", 0.6667, 0.3333, 0.4113], ["N", 0.8333, 0.6667, 0.4113], ["N", 0.8333, 0.1667, 0.4113], ["Ga", 0.0, 0.5, 0.3703], ["Ga", 0.1667, 0.8333, 0.3703], ["Ga", 0.0, 0.0, 0.3703], ["Ga", 0.1667, 0.3333, 0.3703], ["Ga", 0.3333, 0.6667, 0.3703], ["Ga", 0.3333, 0.1667, 0.3703], ["Ga", 0.5, 0.5, 0.3703], ["Ga", 0.6667, 0.8333, 0.3703], ["Ga", 0.5, 0.0, 0.3703], ["Ga", 0.6667, 0.3333, 0.3703], ["Ga", 0.8333, 0.6667, 0.3703], ["Ga", 0.8333, 0.1667, 0.3703], ["N", 0.1667, 0.6667, 0.3568], ["N", 0.3333, 1.0, 0.3568], ["N", 0.1667, 0.1667, 0.3568], ["N", 0.3333, 0.5, 0.3568], ["N", 0.5, 0.8333, 0.3568], ["N", 0.5, 0.3333, 0.3568], ["N", 0.6667, 0.6667, 0.3568], ["N", 0.8333, 1.0, 0.3568], ["N", 0.6667, 0.1667, 0.3568], ["N", 0.8333, 0.5, 0.3568], ["N", 0.0, 0.8333, 0.3568], ["N", 1.0, 0.3333, 0.3568], ["H", 0.3333, 1.0, 0.3355], ["H", 0.1667, 0.1667, 0.3355], ["H", 0.3333, 0.5, 0.3355], ["H", 0.5, 0.8333, 0.3355], ["H", 0.6667, 0.6667, 0.3355], ["H", 0.6667, 0.1667, 0.3355], ["H", 0.8333, 0.5, 0.3355], ["H", 0.0, 0.8333, 0.3355], ["H", 1.0, 0.3333, 0.3355], ["Ga", 0.9965, 0.5002, 0.9958], ["Ga", 0.1684, 0.8363, 0.0068], ["Ga", 0.9997, 0.0071, 0.0072], ["Ga", 0.1571, 0.3299, 0.0007], ["Ga", 0.3292, 0.6607, 0.9956], ["Ga", 0.3196, 0.1583, 0.0009], ["Ga", 0.487, 0.4892, 0.9993], ["Ga", 0.6635, 0.825, 0.9966], ["Ga", 0.5011, 0.9979, 0.9988], ["Ga", 0.6591, 0.3311, 0.9963], ["Ga", 0.8381, 0.6717, 0.9962], ["Ga", 0.8321, 0.1754, 0.9964], ["N", 0.1639, 0.6658, 0.0119], ["N", 0.3366, 0.9994, 0.0145], ["N", 0.1648, 0.1686, 0.0165], ["N", 0.327, 0.4984, 0.0133], ["N", 0.4978, 0.8279, 0.0112], ["N", 0.4915, 0.3251, 0.0126], ["N", 0.664, 0.6601, 0.0113], ["N", 0.8276, 0.0004, 0.0114], ["N", 0.6628, 0.1677, 0.0124], ["N", 0.8297, 0.5009, 0.0107], ["N", 0.9999, 0.8368, 0.0138], ["N", 0.9928, 0.3371, 0.0132], ["Ga", 0.1664, 0.6633, 0.0539], ["Ga", 0.3363, 0.0018, 0.0552], ["Ga", 0.1684, 0.169, 0.0563], ["Ga", 0.3328, 0.5002, 0.0538], ["Ga", 0.4991, 0.8319, 0.0528], ["Ga", 0.5002, 0.3328, 0.0536], ["Ga", 0.6662, 0.6655, 0.0529], ["Ga", 0.8294, 0.0005, 0.0539], ["Ga", 0.6663, 0.1678, 0.0531], ["Ga", 0.8326, 0.4993, 0.0524], ["Ga", 0.9981, 0.8318, 0.0556], ["Ga", 0.9981, 0.3338, 0.0536], ["N", 0.0, 0.5, 0.0678], ["N", 0.1667, 0.8333, 0.0678], ["N", 0.0, 0.0, 0.0678], ["N", 0.1667, 0.3333, 0.0678], ["N", 0.3333, 0.6667, 0.0678], ["N", 0.3333, 0.1667, 0.0678], ["N", 0.5, 0.5, 0.0678], ["N", 0.6667, 0.8333, 0.0678], ["N", 0.5, 0.0, 0.0678], ["N", 0.6667, 0.3333, 0.0678], ["N", 0.8333, 0.6667, 0.0678], ["N", 0.8333, 0.1667, 0.0678], ["Ga", 0.0, 0.5, 0.1088], ["Ga", 0.1667, 0.8333, 0.1088], ["Ga", 0.0, 0.0, 0.1088], ["Ga", 0.1667, 0.3333, 0.1088], ["Ga", 0.3333, 0.6667, 0.1088], ["Ga", 0.3333, 0.1667, 0.1088], ["Ga", 0.5, 0.5, 0.1088], ["Ga", 0.6667, 0.8333, 0.1088], ["Ga", 0.5, 0.0, 0.1088], ["Ga", 0.6667, 0.3333, 0.1088], ["Ga", 0.8333, 0.6667, 0.1088], ["Ga", 0.8333, 0.1667, 0.1088], ["N", 0.1667, 0.6667, 0.1223], ["N", 0.3333, 1.0, 0.1223], ["N", 0.1667, 0.1667, 0.1223], ["N", 0.3333, 0.5, 0.1223], ["N", 0.5, 0.8333, 0.1223], ["N", 0.5, 0.3333, 0.1223], ["N", 0.6667, 0.6667, 0.1223], ["N", 0.8333, 1.0, 0.1223], ["N", 0.6667, 0.1667, 0.1223], ["N", 0.8333, 0.5, 0.1223], ["N", 0.0, 0.8333, 0.1223], ["N", 1.0, 0.3333, 0.1223], ["Ga", 0.1667, 0.6667, 0.1633], ["Ga", 0.3333, 1.0, 0.1633], ["Ga", 0.1667, 0.1667, 0.1633], ["Ga", 0.3333, 0.5, 0.1633], ["Ga", 0.5, 0.8333, 0.1633], ["Ga", 0.5, 0.3333, 0.1633], ["Ga", 0.6667, 0.6667, 0.1633], ["Ga", 0.8333, 1.0, 0.1633], ["Ga", 0.6667, 0.1667, 0.1633], ["Ga", 0.8333, 0.5, 0.1633], ["Ga", 0.0, 0.8333, 0.1633], ["Ga", 1.0, 0.3333, 0.1633], ["N", 0.0, 0.5, 0.1767], ["N", 0.1667, 0.8333, 0.1767], ["N", 0.0, 0.0, 0.1767], ["N", 0.1667, 0.3333, 0.1767], ["N", 0.3333, 0.6667, 0.1767], ["N", 0.3333, 0.1667, 0.1767], ["N", 0.5, 0.5, 0.1767], ["N", 0.6667, 0.8333, 0.1767], ["N", 0.5, 0.0, 0.1767], ["N", 0.6667, 0.3333, 0.1767], ["N", 0.8333, 0.6667, 0.1767], ["N", 0.8333, 0.1667, 0.1767], ["Ga", 0.0, 0.5, 0.2177], ["Ga", 0.1667, 0.8333, 0.2177], ["Ga", 0.0, 0.0, 0.2177], ["Ga", 0.1667, 0.3333, 0.2177], ["Ga", 0.3333, 0.6667, 0.2177], ["Ga", 0.3333, 0.1667, 0.2177], ["Ga", 0.5, 0.5, 0.2177], ["Ga", 0.6667, 0.8333, 0.2177], ["Ga", 0.5, 0.0, 0.2177], ["Ga", 0.6667, 0.3333, 0.2177], ["Ga", 0.8333, 0.6667, 0.2177], ["Ga", 0.8333, 0.1667, 0.2177], ["N", 0.1667, 0.6667, 0.2311], ["N", 0.3333, 1.0, 0.2311], ["N", 0.1667, 0.1667, 0.2311], ["N", 0.3333, 0.5, 0.2311], ["N", 0.5, 0.8333, 0.2311], ["N", 0.5, 0.3333, 0.2311], ["N", 0.6667, 0.6667, 0.2311], ["N", 0.8333, 1.0, 0.2311], ["N", 0.6667, 0.1667, 0.2311], ["N", 0.8333, 0.5, 0.2311], ["N", 0.0, 0.8333, 0.2311], ["N", 1.0, 0.3333, 0.2311], ["H", 0.3333, 1.0, 0.2525], ["H", 0.1667, 0.1667, 0.2525], ["H", 0.3333, 0.5, 0.2525], ["H", 0.5, 0.8333, 0.2525], ["H", 0.6667, 0.6667, 0.2525], ["H", 0.6667, 0.1667, 0.2525], ["H", 0.8333, 0.5, 0.2525], ["H", 0.0, 0.8333, 0.2525], ["H", 1.0, 0.3333, 0.2525], ["Nd", 0.6564, 0.4681, 0.6646], ["O", 0.7539, 0.6106, 0.7756], ["O", 0.4893, 0.9923, 0.9598], ["O", 0.877, 0.7227, 0.959], ["O", 0.2142, 0.9139, 0.9156], ["O", 0.4559, 0.46, 0.9613], ["O", 0.2162, 0.5696, 0.6808], ["Nd", 0.0263, 0.7526, 0.7224], ["Nd", 0.6511, 0.0811, 0.726], ["Nd", 0.6997, 0.7078, 0.7339], ["Nd", 0.4114, 0.3422, 0.7339], ["O", 0.1636, 0.5478, 0.7418], ["Nd", 0.3777, 0.6871, 0.7226], ["O", 0.6885, 0.473, 0.8995], ["O", 0.4999, 0.6383, 0.6883], ["O", 0.2344, 0.1656, 0.8591], ["O", 0.8435, 0.643, 0.6287], ["Nd", 0.3221, 0.0554, 0.6688], ["O", 0.8663, 0.1488, 0.7054], ["Nd", 0.8257, 0.3731, 0.9269], ["Nd", 0.187, 0.1816, 0.8138], ["O", 0.2567, 0.7418, 0.8526], ["O", 0.6648, 0.3233, 0.6303], ["O", 0.6463, 0.4881, 0.7163], ["Nd", 0.5379, 0.1998, 0.7977], ["O", 0.106, 0.5391, 0.8061], ["O", 0.1142, 0.2734, 0.9656], ["Al", 0.6999, 0.3698, 0.7252], ["O", 0.8721, 0.218, 0.6257], ["O", 0.8017, 0.1818, 0.9591], ["O", 0.7203, 0.9976, 0.8437], ["O", 0.5224, 0.9094, 0.8937], ["O", 0.0584, 0.2333, 0.7792], ["O", 0.7655, 0.2952, 0.8137], ["O", 0.2908, 0.1442, 0.6259], ["O", 0.3034, 0.6438, 0.6269], ["O", 0.3761, 0.3139, 0.7833], ["Nd", 0.6264, 0.1083, 0.8663], ["Nd", 0.551, 0.5458, 0.8049], ["Nd", 0.9508, 0.8329, 0.7919], ["O", 0.5701, 0.3814, 0.83], ["O", 0.9218, 0.8759, 0.8932], ["Nd", 0.2252, 0.4671, 0.7786], ["O", 0.223, 0.5457, 0.8964], ["Al", 0.7464, 0.867, 0.831], ["O", 0.2469, 0.0807, 0.9661], ["O", 0.1747, 0.318, 0.6271], ["O", 0.4515, 0.5573, 0.7512], ["O", 0.2995, 0.6315, 0.9579], ["Nd", 0.8474, 0.6604, 0.8708], ["Nd", 0.0864, 0.6115, 0.647], ["O", 0.1609, 0.8316, 0.6319], ["Nd", 0.6477, 0.5916, 0.9361], ["Nd", 0.9836, 0.1115, 0.8758], ["O", 0.5023, 0.9518, 0.6884], ["Nd", 0.3207, 0.4302, 0.6664], ["O", 0.9479, 0.6655, 0.8284], ["O", 0.424, 0.2947, 0.681], ["O", 0.1043, 0.0825, 0.6688], ["O", 0.8073, 0.1824, 0.8992], ["Nd", 0.0125, 0.4063, 0.7099], ["O", 0.6399, 0.0531, 0.7769], ["O", 0.9771, 0.5636, 0.8939], ["Al", 0.5757, 0.8711, 0.7756], ["O", 0.9348, 0.8889, 0.7458], ["Nd", 0.4238, 0.1272, 0.9367], ["O", 0.6373, 0.3339, 0.9573], ["Nd", 0.6635, 0.9845, 0.9336], ["O", 0.6728, 0.8143, 0.9579], ["O", 0.6869, 0.8462, 0.6292], ["O", 0.6731, 0.7038, 0.8471], ["Nd", 0.1694, 0.6805, 0.9255], ["O", 0.1907, 0.9586, 0.7073], ["Nd", 0.2405, 0.7918, 0.8051], ["O", 0.8447, 0.7657, 0.6945], ["O", 0.5588, 0.2348, 0.7445], ["O", 0.3951, 0.7618, 0.7778], ["O", 1.0, 0.5175, 0.9571], ["O", 0.4618, 0.161, 0.889], ["Nd", 0.6986, 0.1601, 0.654], ["O", 0.6808, 0.8237, 0.7958], ["Nd", 0.4884, 0.7894, 0.6537], ["Nd", 0.2693, 0.978, 0.8655], ["O", 0.3686, 0.5062, 0.8347], ["O", 0.4741, 0.5414, 0.9015], ["O", 0.4457, 0.0345, 0.8318], ["O", 0.1856, 0.9756, 0.8087], ["O", 0.9316, 0.9783, 0.8264], ["Nd", 0.8942, 0.51, 0.7889], ["O", 0.1293, 0.1741, 0.913], ["O", 0.9922, 0.0152, 0.6193], ["O", 0.1994, 0.3161, 0.7151], ["O", 0.6067, 0.8584, 0.7391], ["O", 0.0265, 0.274, 0.8418], ["Nd", 0.0497, 0.9603, 0.9342], ["O", 0.0661, 0.7328, 0.7696], ["O", 0.5041, 0.9954, 0.6293], ["O", 0.507, 0.5049, 0.6321], ["Al", 0.137, 0.1474, 0.6349], ["Nd", 0.2592, 0.4138, 0.9331], ["Nd", 0.8783, 0.8409, 0.6504], ["O", 0.7046, 0.2928, 0.6925], ["Nd", 0.4625, 0.3652, 0.8711], ["O", 0.8532, 0.4082, 0.7427], ["Nd", 0.0323, 0.0813, 0.7144], ["Nd", 0.4353, 0.6849, 0.871], ["O", 0.968, 0.5753, 0.6867], ["Nd", 0.8603, 0.1585, 0.8057], ["Nd", 0.0804, 0.5059, 0.8557]]}, "definitions": "The barrier for holes is the channel's valence edge less the insulator's, and that for electrons is the insulator's conduction edge less the channel's. By our own rule, the glass's valence edge passes over one filled level for every 20 anions, which in oxides usually puts it 0.2 to 0.7 eV under the highest, and with nitrogen can put it further. Its conduction edge passes over up to as many empty levels that are spread over fewer than ten atoms.", "run_times": ["r²SCAN and HSE06 on the channel's crystal in our DFT code (4 atoms): 11 s on 16 vCPUs (Intel Xeon).", "melt, quench and vibrations of the glass with PET-MAD, 6 runs (95 atoms): 1,573 to 1,672 s each on 4 vCPUs (AMD EPYC).", "r²SCAN relaxation of the glass in our DFT code, 6 runs (95 atoms): 201 to 1,237 s each on 16 vCPUs (Intel Xeon).", "levels of the glass in our DFT code, once with HSE06 and twice with dielectric-dependent PBE0, 6 runs (95 atoms): 348 to 657 s each on 16 vCPUs (Intel Xeon).", "melt and quench of the insulator on the channel with PET-MAD, 10 runs (277 atoms): 1,190 to 2,598 s each on 16 vCPUs (AMD EPYC).", "r²SCAN relaxation of the stack in our DFT code, 10 runs (367 atoms): 561 to 1,844 s each on 16 vCPUs (Intel Xeon)."]}